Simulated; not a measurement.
{"formula": "HgCd3Se4", "space_group": "P-43m", "property": "point defect", "of": {"defect": "Li on Hg's site"}, "method": {"name": "HSE06 supercell at one k-point, with the atoms held where r²SCAN+rVV10 left them after a search in PBEsol, and corrected for its size", "program": "VASP 6.6.1, with our DFT code for the band gap and the permittivities, and pydefect 0.10.1 for the correction"}, "notes": ["Charges from +1 to −1 were calculated, in a supercell of 48 atoms whose images lie 10.6 Å apart. There, at one mean-value k-point, away from Γ, VASP relaxed ten defect structures with PBEsol, and then, with r²SCAN+rVV10, the best at each charge that the defect held. A relaxation stops, often at its first step in the second functional, once it is predicted to gain under 4 meV more in the first or 8 meV in the second, and that gain is counted. One that runs out of steps may have up to 50 meV left. The size correction (after Kumagai and Oba) uses a static permittivity of 13.1.", "This Li has no valence electron left to give once the defect's charge is −1, so at +1 the further holes are on the host's atoms. Only the nearest neighbours are listed, so longer bonds may be left out.", "The remaining notes are on the crystal's structure and ground state.", "Without spin–orbit coupling, a narrow gap in r²SCAN+rVV10 of a compound of Sb, Te, Hg or Tl can be too wide as well as too narrow.", "With spin–orbit coupling a gap in r²SCAN+rVV10 is usually too narrow, so it needn't be nearer the real one than the gap without."], "caution": "Some of these results are doubtful; see the notes after them.", "structure": {"cell": {"a": 6.112}, "sites": [["Hg", "1a", 0, 0, 0], ["Cd", "3c", 0, 0.5, 0.5], ["Se", "4e", 0.2516, 0.2516, 0.2516]], "relaxed_in": "r²SCAN+rVV10", "starting_structure": "a calculated one from the Alexandria database"}, "values": {"host_band_gap_eV": 1.07, "stable_charges": [1, 0, -1], "transition_levels": [{"charges": "+1/0", "above_valence_band_eV": 0.01, "below_conduction_band_eV": 1.06}, {"charges": "0/-1", "above_valence_band_eV": 0.05, "below_conduction_band_eV": 1.02, "kind": "shallow acceptor"}]}, "ground_state": {"method": "r²SCAN+rVV10", "program": "our DFT code", "energy_above_hull_meV_per_atom": 9, "magnetic_order": "none"}, "notes_on_the_results": {"notes": ["VASP then ran HSE06 on three of the defect's structures and on the perfect cell, with the atoms held. Those are the states that were stable in r²SCAN or might become so, and the hybrid hasn't tested any other charge. The valence-band top is the perfect cell's highest level, moved by r²SCAN's step from its k-point to the true top, and the gap of 1.1 eV is HSE06's by our DFT code. These values leave out spin–orbit coupling, which narrows the ground state's gap by 0.11 eV.", "As the Fermi level rises through the gap, the defect's charge goes from +1 to 0, then −1. (+1/0) lies 0.01 eV above the valence-band top and 1.06 eV below the conduction-band bottom. (0/−1) is shallow: no deeper state of its hole was found, and a hydrogen-like model with a calculated band mass of 0.6 free-electron masses binds it by roughly 0.048 eV.", "Counting from the valence-band top, the study from r²SCAN+rVV10's energies, in the same gap, has (0/−1) shallow, about 0.048 eV from the valence-band top by a hydrogen-like model.", "At a charge of −1, it has 4 Se at 2.54 Å, where Hg had 4 Se at 2.66 Å. At a charge of +1, it has 4 Se at 2.41 to 2.56 Å, where Hg had 4 Se at 2.66 Å, and lies 0.5 Å off the site, and 2 Se atoms have moved 1.0 Å off their sites, and two Se have formed a bond of 2.42 Å.", "A shallow level's depth isn't the hybrid's own, since the model takes its mass and permittivity from the study in r²SCAN. The level (+1/0) lies so near the valence-band top that the charge +1 may not be stable."], "on_the_method": {"known_error": "Only two deep acceptors' levels were checked, which were 0.06 and 0.13 eV deeper than measured."}}, "run_times": {"this_property": ["Our DFT code, r²SCAN single point, 2 runs (8 atoms): 7 s (54 k-points) and 10 s (256 k-points) on 4 vCPUs (AMD EPYC).", "Our DFT code, r²SCAN single point with band energies, 2 runs (8 atoms, 5×5×5 k-mesh): 6 s (bands at 2 k-points) and 14 s (bands at 36 k-points) on 4 vCPUs (AMD EPYC).", "Our DFT code, HSE06 single point (8 atoms, 5×5×5 k-mesh): 26 s on 16 vCPUs (AMD EPYC).", "Our DFT code, r²SCAN single point with band energies (8 atoms, 5×5×5 k-mesh, bands at 4 k-points): 6 s on 4 vCPUs (Intel Xeon 6975P-C).", "Our DFT code, r²SCAN DFPT Γ-point phonons, permittivity and Born charges with their ground state (8 atoms, 256 k-points, further k-points of its own for the field's response): 2.3 min on 4 vCPUs (AMD EPYC 9R45).", "pydefect, finite-size charge corrections, 15 runs: 2 to 6 s each on 4 vCPUs, summing to 45 s.", "Its runs, timed or not, include those on the perfect crystal, and the semilocal search for the defect's structures."]}}